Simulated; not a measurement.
{"formula": "Lu6Ge4O17", "space_group": "P2/c", "property": "point defect", "of": {"defect": "Ge on Lu's site", "site": ["Lu", "4g", 0.3304, 0.4053, 0.6946]}, "method": {"name": "DD-RSH-CAM supercell at one k-point, with the atoms held where r²SCAN left them after a search in PBEsol, and corrected for its size", "program": "VASP 6.6.1, with our DFT code for the band gap and the permittivities, and pydefect 0.10.1 for the correction", "known_error": "This sort of defect wasn't checked systematically, but donors' levels deeper than 0.1 eV were 0.4 eV from measured ones on average, and anion vacancies' 0.2 eV."}, "notes": ["Only the nearest neighbours are listed, so longer bonds may be left out.", "In our tests on nine oxides of Zn, Cd or main-group metals, DD-RSH-CAM's gap was always wider than the measured one, by 0.7 eV on average. So this gap may be too wide, and levels may lie nearer one edge or both than is given.", "The remaining notes are on the crystal's structure and ground state.", "The gap in r²SCAN is typically 20 to 30% too narrow, by our tests."], "caution": "Some of these results are doubtful; see the notes after them.", "values": {"host_band_gap_eV": 7.17, "stable_charges": [1, -1], "further_charges_may_be_stable": true, "transition_levels": [{"charges": "+1/-1", "above_valence_band_eV": 4.87, "below_conduction_band_eV": 2.29}]}, "structure": {"cell": {"a": 10.89, "b": 6.868, "c": 10.528, "beta": 111.58}, "sites": [["Lu", "4g", 0.073, 0.1617, 0.4266], ["Lu", "4g", 0.3304, 0.4053, 0.6946], ["Lu", "4g", 0.4515, 0.2533, 0.0256], ["Ge", "4g", 0.117, 0.3613, 0.8967], ["Ge", "4g", 0.2764, 0.0761, 0.229], ["O", "2e", 0, 0.5296, 0.25], ["O", "4g", 0.0549, 0.1558, 0.9488], ["O", "4g", 0.1286, 0.1426, 0.2482], ["O", "4g", 0.1461, 0.4477, 0.5128], ["O", "4g", 0.2573, 0.1122, 0.6119], ["O", "4g", 0.2597, 0.3239, 0.8623], ["O", "4g", 0.344, 0.2764, 0.1722], ["O", "4g", 0.4005, 0.0222, 0.3872], ["O", "4g", 0.4855, 0.4229, 0.6126]], "relaxed_in": "r²SCAN", "starting_structure": "a measured one from the Crystallography Open Database"}, "ground_state": {"method": "r²SCAN", "program": "our DFT code", "energy_above_hull_meV_per_atom": 14, "magnetic_order": "none"}, "notes_on_the_results": {"notes": ["Charges from +1 to −1 were calculated, in a supercell of 108 atoms whose images lie 12.0 Å apart. There, at one mean-value k-point, away from Γ, VASP relaxed 13 defect structures with PBEsol, and then, with r²SCAN, the best at each charge that the defect held. A relaxation stops, often at its first step in the second functional, once it is predicted to gain under 4 meV more in the first or 8 meV in the second, and that gain is counted. One that runs out of steps may have up to 50 meV left. The size correction (after Kumagai and Oba) uses a static permittivity of 9.1 to 12.0 by axis. Of three sites it is on the one that is lowest at a charge of +1, by 0.20 and 0.28 eV in PBEsol. Its other charges were started only there, and on another site its levels may differ.", "VASP then ran DD-RSH-CAM on three of the defect's structures and on the perfect cell, with the atoms held. Those are the states that were stable in r²SCAN or might become so, and the hybrid hasn't tested any other charge. The valence-band top is the perfect cell's highest level, moved by r²SCAN's step from its k-point to the true top, and the gap of 7.2 eV is DD-RSH-CAM's by our DFT code. DD-RSH-CAM's share of exact exchange falls from 100% at short range to 29% at long range, which is the inverse of the crystal's electronic permittivity, and is half way between at 0.3 Å.", "As the Fermi level rises through the gap, the defect's charge seems to go from +1 to −1. (+1/−1) lies 4.87 eV above the valence-band top and 2.29 eV below the conduction-band bottom. It takes more than one electron at once (negative U), and there the charge 0 lies 0.38 eV higher.", "Counting from the valence-band top, the study from r²SCAN's energies, in HSE06's gap of 5.4 eV, has (+1/−1) at 3.54 eV. That puts (+1/−1) 1.83 eV below HSE06's conduction-band bottom.", "At a charge of +1, it has 6 O at 1.88 to 2.05 Å, where Lu had 6 O at 2.16 to 2.27 Å. At a charge of −1, it has 4 O at 2.03 to 2.30 Å, where Lu had 6 O at 2.16 to 2.27 Å (of which 2 O are now 2.67 Å away).", "At a charge of 0, DD-RSH-CAM leaves a force of 0.9 eV/Å, net of any in the perfect cell, on an atom of a localised state that misses being stable by 0.38 eV, so that state might gain up to some tenths of an eV by relaxing.", "The study in r²SCAN has these doubts, which the hybrid hasn't tested. A separate search, for the crystal's doping limits, found this defect lower, with a formation energy at the valence-band top of 5.22 eV at a charge of −1, though perhaps on another site. So a stable charge or a level may be missing or wrong here."]}, "run_times": {"this_property": ["Our DFT code, r²SCAN DFPT permittivity and Born charges with their ground state (54 atoms, 18 k-points, further k-points of its own for the field's response): 2.7 min on 16 vCPUs (AMD EPYC).", "Our DFT code, RPA@r²SCAN dielectric matrix at one q-point with its ground state (54 atoms, 2 k-points, 3,054 empty bands, 100 eV screening cutoff): 4.3 min on 16 vCPUs (AMD EPYC).", "Our DFT code, DD-RSH-CAM single point (54 atoms, 12 k-points): 9.2 min on 32 vCPUs (AMD EPYC).", "Our DFT code, DD-RSH-CAM's screened stand-in single point with band energies (54 atoms, 12 k-points, bands at 2 k-points): 8.8 min on 32 vCPUs (AMD EPYC).", "Our DFT code, r²SCAN single point (54 atoms, 18 k-points): 12 s on 16 vCPUs (AMD EPYC).", "Our DFT code, HSE06 single point with band energies (54 atoms, 12 k-points, bands at 2 k-points): 5.2 min on 32 vCPUs (AMD EPYC).", "Our DFT code, r²SCAN single point with band energies (54 atoms, 45 k-points, bands at 4 k-points): 24 s on 16 vCPUs (AMD EPYC).", "Our DFT code, r²SCAN DFPT Γ-point phonons, permittivity and Born charges with their ground state (54 atoms, 18 k-points, further k-points of its own for the field's response): 8.8 min on 16 vCPUs (AMD EPYC).", "pydefect, finite-size charge corrections, 14 runs: 2 to 3 s each on 4 vCPUs, summing to 38 s.", "Its runs, timed or not, include those on the perfect crystal, and the semilocal search for the defect's structures."]}}